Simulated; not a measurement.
{"formula": "SrRuO3", "space_group": "Cm", "property": "surface energy and band edges", "of": {"face": "(2 0 -1)", "terminations": ["Sr, with O at 0.24 Å beneath it as cut", "SrO, with 2 O at 0.40 Å beneath it as cut"]}, "method": {"name": "r²SCAN on a slab, with HSE06 for the band edges that are marked so", "program": "dft", "known_error": "Magnets with a gap are untested, and on ten faces of other crystals ionisation energies were on average 0.8 eV too low in r²SCAN and 0.4 eV off in HSE06, and up to 1.7 and 1.1 too low."}, "notes": ["The slab was started in the crystal's magnetic order, and no other was tried at the face.", "The band edges given are the crystal's own.", "The surface stress is rough: in our test on one face of a metal, it went from 0.8 to 1.9 N/m with the mesh and the thickness.", "The moments are sizes, for each element's outermost atoms, however deep those lie. Each is within a sphere whose radius is about 0.4 of its atom's shortest bond, so a change in that bond at the face changes the value by that alone.", "The cut breaks 24.5 Sr–O (2.55 to 2.98 Å) and 2.5 Ru–O (2.02 Å) bonds per nm², for the two new faces together.", "The slab's two sides differ, so its energy and stress are their means, and any pair of numbers is in the order of the terminations.", "The slab's atoms weren't shaken in DFT, so any distortion that orders the orbitals at the face may have been missed. In our tests with a U on six faces whose ions have a choice of orbitals, shaking lowered two surface energies, by 12 and 23%.", "The slab is bare and stoichiometric. A learned potential (PET-OMat) chose its cut and starting positions, from which r²SCAN relaxed it, with its middle held. A reconstruction may have been missed.", "The remaining notes are on the crystal's structure and ground state.", "r²SCAN can choose the wrong magnetic order, or give one to a crystal that really has none."], "caution": "Some of these results are doubtful; see the notes after them.", "values": {"mean_surface_energy_J_per_m2": 0.82, "ionisation_energy_eV": [2.49, 3.75], "electron_affinity_eV": [2.37, 3.63], "ionisation_energy_hse06_eV": [3.12, 4.97], "electron_affinity_hse06_eV": [1.95, 3.8], "work_function_eV": [2.5, 3.75], "mean_tensile_surface_stress_averaged_over_directions_N_per_m": 0.2, "outer_atoms_move_out_from_slab_middle_A": [{"Sr": -0.45}, {"O": 0.01, "Sr": -0.21}], "moment_within_spheres_of_topmost_atoms_μB": [{"Ru": 0.94}, {"Ru": 0.74}], "their_moment_within_spheres_in_the_crystal_μB": [{"Ru": 0.86}, {"Ru": 0.91}]}, "measured": ["Measured on SrRuO3 (Pnma): work function 5.3 eV.", "Measured on SrRuO3 (perovskite, Pnma): work function 5.2 eV.", "Measured on SrRuO3 (Pnma): work function 5.3 eV (approximate value)."], "structure": {"cell": {"a": 9.698, "b": 5.607, "c": 7.668, "beta": 113.41}, "sites": [["Sr", "2a", 0, 0, 0], ["Sr", "2a", 0.1979, 0, 0.6389], ["Sr", "2a", 0.42, 0, 0.2804], ["Ru", "2a", 0.5797, 0, 0.7977], ["Ru", "2a", 0.7222, 0, 0.1471], ["Ru", "2a", 0.8164, 0, 0.4994], ["O", "2a", 0.5025, 0, 0.004], ["O", "2a", 0.6497, 0, 0.5942], ["O", "2a", 0.9411, 0, 0.3426], ["O", "4b", 0.1999, 0.2475, 0.3148], ["O", "4b", 0.2358, 0.2629, 0.9587], ["O", "4b", 0.4316, 0.2573, 0.6811]], "relaxed_in": "r²SCAN", "starting_structure": "a calculated one from the Open Quantum Materials Database", "slab": {"atoms": 150, "thickness_A": 23.5, "surface_cell": {"a": 5.61, "b": 14.53, "gamma": 90.0}}}, "ground_state": {"method": "r²SCAN", "program": "dft", "energy_above_hull_meV_per_atom": 51, "magnetic_order": "antiferromagnetic"}, "notes_on_the_results": {"notes": ["Relaxed in a learned potential, the crystal itself gains a little by distorting, which may have lowered this surface energy by up to 0.08 J/m².", "The slab has no gap. That may be because its faces have states of their own or charge passes between them, but also because its d or f electrons have filled other orbitals than in the crystal, so all its values are doubtful.", "HSE06 was run on a mesh that is coarse for a slab with no gap, so its band edges are less sure.", "HSE06 changes the step in potential across the face by 0.5 eV, far more than usual, so its band edges are less sure.", "The remaining notes are on the crystal's structure and ground state.", "The crystal's relaxation began in space group R-3m with 15 atoms in the primitive cell, and didn't keep that symmetry.", "The crystal lies 51 meV per atom above another structure of this formula, one from the Materials Project in space group Pnma.", "Against the structure on which the magnetic orders were first compared, the lowest one's relaxation strains the crystal by up to 2.0% and shifts atoms by up to 0.52 Å.", "Without a U, the gap in r²SCAN of a compound with moments on an open d shell can be several times too narrow.", "The ground state leaves out spin–orbit coupling, which is strong on Ru, and can change or remove the moments, and with them the order and any gap."]}, "run_times": {"this_property": ["The learned potential PET-OMat, first guess at the structure, which DFT may not use (30 atoms): 9 s on 4 vCPUs (AMD EPYC).", "The learned potential PET-OMat, screening and relaxations of candidate slabs, 4 runs: from 91 s (at most 96 atoms, 1 face) to 6.4 min (at most 200 atoms, 4 faces) on 16 vCPUs (AMD EPYC), summing to 15 min.", "r²SCAN single point, 17 runs (spin-polarised): from 36 s (30 atoms, 80 k-points) to 17 min (90 atoms, 80 k-points, cell with vacuum) on 16 vCPUs (AMD EPYC), summing to 93 min.", "r²SCAN single point, 4 runs (150 atoms, 40 k-points, spin-polarised, cell with vacuum): 10 to 30 min each on 32 vCPUs, summing to 65 min.", "r²SCAN relaxation in a fixed cell, 7 runs (spin-polarised, cell with vacuum): from 2.2 min (90 atoms, 8 k-points, 6 steps) to 15 min (90 atoms, 35 k-points, 8 steps) on 16 vCPUs, summing to 45 min.", "r²SCAN relaxation in a fixed cell, 2 runs (150 atoms, spin-polarised, cell with vacuum): 8.3 min (20 k-points, 5 steps) and 8.7 min (21 k-points, 6 steps) on 32 vCPUs (AMD EPYC).", "r²SCAN single point with band energies (150 atoms, 40 k-points, bands at 17 k-points, spin-polarised, cell with vacuum): 20 min on 32 vCPUs (Intel Xeon).", "r²SCAN single point with band energies, 2 runs (30 atoms, bands at 1 k-point, spin-polarised): 20 s (24 k-points) and 27 s (48 k-points) on 16 vCPUs (AMD EPYC).", "HSE06 single point with band energies (30 atoms, 24 k-points, bands at 2 k-points, spin-polarised): 2.1 min on 16 vCPUs (AMD EPYC).", "HSE06 single point (90 atoms, 6 k-points, spin-polarised, cell with vacuum): 8.0 min on 32 vCPUs (AMD EPYC).", "HSE06 single point, 2 runs (spin-polarised, cell with vacuum): 14 min (60 atoms, 12 k-points) and 28 min (90 atoms, 8 k-points) on 16 vCPUs (AMD EPYC).", "Together these used 111 vCPU-hours.", "These runs were for 3 cuts of its faces together."]}}